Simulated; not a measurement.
{"material": "monolayer GaSe on VN(100)", "family": "contacts to monolayer semiconductors", "design": {"channel": "GaSe", "contact": "VN", "face": null}, "system": "monolayer GaSe on VN(100)", "channel": "GaSe", "contact": "VN", "contact_structure": "rock salt", "contact_face": "(100)", "method": "One unstrained sheet on a slab of the contact, relaxed in r²SCAN+rVV10 by our DFT code, with 0.1 eV of Gaussian smearing, from a structure that the learned potential PET-MAD had chosen and relaxed. The free sheet's HSE06 band edges, with spin–orbit shifts from r²SCAN in VASP, are placed by the electrostatic potential at the sheet's innermost atoms. The values are the cells' weighted mean.", "check_against_measurements": {"summary": "Against published spectra of 18 monolayers on clean conductors (such as those of Bruix et al.), hole barriers were 0.20 eV off (root mean square, and 0.64 at worst), and the change from one channel to another 0.13 eV off, while three monolayer transistors' electron barriers (Xing et al. and Liu et al.) were 0.16 to 0.63 eV under the calculated ones. The change from one contact to another is much less sure: in those spectra it was 0.23 eV off, no better than predicting no change (0.20), and in devices, mostly of thicker flakes that were calculated as one sheet, it was 0.34 eV off against 0.42, a gain that rests on one laboratory's series, with only 5 of 14 large calculated changes measured at half their size or more. One more measured contact gave no result, as its relaxation didn't settle. A later comparison, with one spectrum each of MoSSe, WSSe, PtTe₂, phosphorene, arsenene and PbI₂ (such as that of Sakano et al.), was worse: their hole barriers were 0.38 eV off (0.73 for phosphorene), and a change of channel 0.41 eV, against 0.73 for predicting none. Beyond those, only the dichalcogenides of Mo and W, PtSe₂, InSe and GaSe were compared. The other properties, the metallic compounds and most of the other contacts weren't.", "properties": {"electron barrier": {"bar": "missed, with an error of 0.23 eV in a change of contact in spectra, against 0.20 for predicting no change, though it met the bar in devices and, over all the spectra, for a change of channel", "least_change_taken_as_resolved": "0.45 eV"}, "hole barrier": {"bar": "missed, with an error of 0.23 eV in a change of contact in spectra, against 0.20 for predicting no change, though it met the bar in devices and, over all the spectra, for a change of channel", "least_change_taken_as_resolved": "0.45 eV"}}, "failed": {"a barrier's change between two contacts, against spectra": "an error in a change of 0.23 eV, against a bar of 0.40 and 0.20 for predicting no change, though it beat that against devices"}}, "limits": "This is an ideal, clean and static contact to an undoped sheet, unlike a metal that is evaporated straight onto one. The free sheet's edges are moved rigidly, which leaves out the contact's screening of the gap and the mixing of their states. Barriers read from transistors can be far lower. Only pure Fe, Co and Ni have spin, and no charge density wave is looked for, though a contact's free top layer can relax into one. The sheet can shift one thin slab's work function by up to about 0.3 eV.", "definitions": "The electron barrier is the sheet's conduction edge less the Fermi level, and the hole barrier the Fermi level less its valence edge. The spacing is between the two facing planes of atoms. The work of separation parts the two without letting either relax.", "free_sheet": {"structure": "GaSe type", "lattice_A": [3.75, 3.75], "ionisation_energy_eV": 6.312, "electron_affinity_eV": 3.324}, "values": {"electron_barrier_eV": 0.605, "hole_barrier_eV": 2.383, "work_function_of_slab_underside_eV": 3.809, "vacuum_level_change_on_adding_sheet_eV": 0.134, "rigid_work_of_separation_J_per_m2": 0.374, "spacing_between_outer_planes_A": 3.275}, "cells": [{"contact_thickness": "5 planes", "contact_strains": [0.0039, -0.034], "area_A2": 121.8, "weight": 0.5, "values": {"electron_barrier_eV": 0.651, "hole_barrier_eV": 2.337, "work_function_of_slab_underside_eV": 3.826, "vacuum_level_change_on_adding_sheet_eV": 0.164, "rigid_work_of_separation_J_per_m2": 0.367, "spacing_between_outer_planes_A": 3.303}, "largest_force_eV_per_A": 0.019, "structure_from_learned_potential": {"cell_A": [[-0.0, 6.496, 0.0], [-18.751, 0.0, 0.0], [0.0, 0.0, 30.506]], "symbols": ["Ga", "Ga", "Se", "Se", "Ga", "Ga", "Se", "Se", "Ga", "Ga", "Se", "Se", "Ga", "Ga", "Se", "Se", "Ga", "Ga", "Se", "Se", "Ga", "Ga", "Se", "Se", "Ga", "Ga", "Se", "Se", "Ga", "Ga", "Se", "Se", "Ga", "Ga", "Se", "Se", "Ga", "Ga", "Se", "Se", "V", "V", "V", "V", "V", "V", "V", "V", "V", "V", "V", "V", "V", "V", "V", "N", "N", "N", "N", "N", "N", "N", "N", "N", "N", "N", "N", "N", "N", "N", "V", "V", "V", "V", "V", "V", "V", "V", "V", "V", "V", "V", "V", "V", "V", "N", "N", "N", "N", "N", "N", "N", "N", "N", "N", "N", "N", "N", "N", "N", "V", "V", "V", "V", "V", "V", "V", "V", "V", "V", "V", "V", "V", "V", "V", "N", "N", "N", "N", "N", "N", "N", "N", "N", "N", "N", "N", "N", "N", "N", "V", "V", "V", "V", "V", "V", "V", "V", "V", "V", "V", "V", "V", "V", "V", "N", "N", "N", "N", "N", "N", "N", "N", "N", "N", "N", "N", "N", "N", "N", "V", "V", "V", "V", "V", "V", "V", "V", "V", "V", "V", "V", "V", "V", "V", "N", "N", "N", "N", "N", "N", "N", "N", "N", "N", "N", "N", "N", "N", "N"], "positions_A": [[-17.494, 0.196, 22.297], [-17.484, 0.202, 19.848], [-17.492, 2.366, 23.45], [-17.491, 2.374, 18.676], [-19.381, 3.448, 22.309], [-19.373, 3.453, 19.858], [-19.365, 5.613, 23.473], [-19.375, 5.635, 18.69], [-13.757, 0.208, 22.284], [-13.757, 0.203, 19.835], [-13.754, 2.361, 23.464], [-13.752, 2.366, 18.619], [-15.614, 3.448, 22.286], [-15.613, 3.446, 19.839], [-15.62, 5.61, 23.455], [-15.611, 5.604, 18.648], [-10.002, 0.188, 22.314], [-10.01, 0.18, 19.871], [-10.024, 2.355, 23.476], [-10.006, 2.33, 18.676], [-11.886, 3.435, 22.287], [-11.889, 3.426, 19.834], [-11.892, 5.602, 23.447], [-11.883, 5.61, 18.681], [-6.273, 0.183, 22.331], [-6.276, 0.174, 19.885], [-6.263, 2.356, 23.486], [-6.277, 2.355, 18.735], [-8.146, 3.444, 22.332], [-8.152, 3.43, 19.89], [-8.143, 5.604, 23.506], [-8.151, 5.578, 18.684], [-2.5, 0.202, 22.331], [-2.497, 0.205, 19.891], [-2.492, 2.366, 23.497], [-2.503, 2.355, 18.695], [-4.376, 3.433, 22.334], [-4.379, 3.436, 19.892], [-4.381, 5.608, 23.484], [-4.38, 5.601, 18.732], [-2.474, 5.168, 15.25], [-1.302, 2.588, 15.264], [-0.052, -0.1, 15.269], [-5.034, 3.817, 15.25], [-3.72, 1.379, 15.255], [-8.707, 5.29, 15.276], [-7.458, 2.584, 15.261], [-6.283, 0.021, 15.248], [-11.27, 3.952, 15.247], [-10.029, 1.218, 15.266], [-15.047, 5.101, 15.279], [-13.762, 2.635, 15.288], [-12.481, -0.045, 15.264], [-17.496, 3.917, 15.252], [-16.245, 1.334, 15.249], [-18.153, 1.922, 15.439], [-16.888, 5.856, 15.492], [-15.65, 3.226, 15.552], [-1.888, 0.634, 15.504], [-0.624, 4.496, 15.532], [-5.609, 1.919, 15.534], [-4.379, 5.847, 15.412], [-3.145, 3.276, 15.536], [-8.132, 0.69, 15.544], [-6.87, 4.55, 15.499], [-11.877, 1.948, 15.466], [-10.611, 5.83, 15.544], [-9.372, 3.258, 15.416], [-14.373, 0.631, 15.452], [-13.144, 4.549, 15.533], [-1.875, 0.65, 13.469], [-0.625, 4.547, 13.469], [-18.126, 1.949, 13.469], [-4.375, 5.846, 13.469], [-3.125, 3.248, 13.469], [-8.126, 0.65, 13.469], [-6.875, 4.547, 13.469], [-5.625, 1.949, 13.469], [-10.626, 5.846, 13.469], [-9.376, 3.248, 13.469], [-14.376, 0.65, 13.469], [-13.126, 4.547, 13.469], [-11.876, 1.949, 13.469], [-16.876, 5.846, 13.469], [-15.626, 3.248, 13.469], [-17.501, 3.897, 13.269], [-16.251, 1.299, 13.269], [-15.001, 5.196, 13.269], [-1.25, 2.598, 13.269], [-18.751, 0.0, 13.269], [-5.0, 3.897, 13.269], [-3.75, 1.299, 13.269], [-2.5, 5.196, 13.269], [-7.5, 2.598, 13.269], [-6.25, 0.0, 13.269], [-11.251, 3.897, 13.269], [-10.001, 1.299, 13.269], [-8.751, 5.196, 13.269], [-13.751, 2.598, 13.269], [-12.501, 0.0, 13.269], [-1.25, 2.598, 11.124], [-18.751, 0.0, 11.124], [-17.501, 3.897, 11.124], [-3.75, 1.299, 11.124], [-2.5, 5.196, 11.124], [-7.5, 2.598, 11.124], [-6.25, 0.0, 11.124], [-5.0, 3.897, 11.124], [-10.001, 1.299, 11.124], [-8.751, 5.196, 11.124], [-13.751, 2.598, 11.124], [-12.501, 0.0, 11.124], [-11.251, 3.897, 11.124], [-16.251, 1.299, 11.124], [-15.001, 5.196, 11.124], [-16.876, 5.846, 11.269], [-15.626, 3.248, 11.269], [-14.376, 0.65, 11.269], [-0.625, 4.547, 11.269], [-18.126, 1.949, 11.269], [-4.375, 5.846, 11.269], [-3.125, 3.248, 11.269], [-1.875, 0.65, 11.269], [-6.875, 4.547, 11.269], [-5.625, 1.949, 11.269], [-10.626, 5.846, 11.269], [-9.376, 3.248, 11.269], [-8.126, 0.65, 11.269], [-13.126, 4.547, 11.269], [-11.876, 1.949, 11.269], [-0.625, 4.547, 9.169], [-18.126, 1.949, 9.169], [-16.876, 5.846, 9.169], [-3.125, 3.248, 9.169], [-1.875, 0.65, 9.169], [-6.875, 4.547, 9.169], [-5.625, 1.949, 9.169], [-4.375, 5.846, 9.169], [-9.376, 3.248, 9.169], [-8.126, 0.65, 9.169], [-13.126, 4.547, 9.169], [-11.876, 1.949, 9.169], [-10.626, 5.846, 9.169], [-15.626, 3.248, 9.169], [-14.376, 0.65, 9.169], [-16.251, 1.299, 9.131], [-15.001, 5.196, 9.131], [-13.751, 2.598, 9.131], [-18.751, 0.0, 9.131], [-17.501, 3.897, 9.131], [-3.75, 1.299, 9.131], [-2.5, 5.196, 9.131], [-1.25, 2.598, 9.131], [-6.25, 0.0, 9.131], [-5.0, 3.897, 9.131], [-10.001, 1.299, 9.131], [-8.751, 5.196, 9.131], [-7.5, 2.598, 9.131], [-12.501, 0.0, 9.131], [-11.251, 3.897, 9.131], [0.0, 0.0, 7.252], [-17.501, 3.897, 7.252], [-16.251, 1.299, 7.252], [-2.5, 5.196, 7.252], [-1.25, 2.598, 7.252], [-6.25, 0.0, 7.252], [-5.0, 3.897, 7.252], [-3.75, 1.299, 7.252], [-8.751, 5.196, 7.252], [-7.5, 2.598, 7.252], [-12.501, 0.0, 7.252], [-11.251, 3.897, 7.252], [-10.001, 1.299, 7.252], [-15.001, 5.196, 7.252], [-13.751, 2.598, 7.252], [-15.626, 3.248, 7.0], [-14.376, 0.65, 7.0], [-13.126, 4.547, 7.0], [-18.126, 1.949, 7.0], [-16.876, 5.846, 7.0], [-3.125, 3.248, 7.0], [-1.875, 0.65, 7.0], [-0.625, 4.547, 7.0], [-5.625, 1.949, 7.0], [-4.375, 5.846, 7.0], [-9.376, 3.248, 7.0], [-8.126, 0.65, 7.0], [-6.875, 4.547, 7.0], [-11.876, 1.949, 7.0], [-10.626, 5.846, 7.0]]}, "structure_after_dft": {"cell_A": [[-0.0, 6.496, 0.0], [-18.751, 0.0, 0.0], [0.0, 0.0, 30.506]], "symbols": ["Ga", "Ga", "Se", "Se", "Ga", "Ga", "Se", "Se", "Ga", "Ga", "Se", "Se", "Ga", "Ga", "Se", "Se", "Ga", "Ga", "Se", "Se", "Ga", "Ga", "Se", "Se", "Ga", "Ga", "Se", "Se", "Ga", "Ga", "Se", "Se", "Ga", "Ga", "Se", "Se", "Ga", "Ga", "Se", "Se", "V", "V", "V", "V", "V", "V", "V", "V", "V", "V", "V", "V", "V", "V", "V", "N", "N", "N", "N", "N", "N", "N", "N", "N", "N", "N", "N", "N", "N", "N", "V", "V", "V", "V", "V", "V", "V", "V", "V", "V", "V", "V", "V", "V", "V", "N", "N", "N", "N", "N", "N", "N", "N", "N", "N", "N", "N", "N", "N", "N", "V", "V", "V", "V", "V", "V", "V", "V", "V", "V", "V", "V", "V", "V", "V", "N", "N", "N", "N", "N", "N", "N", "N", "N", "N", "N", "N", "N", "N", "N", "V", "V", "V", "V", "V", "V", "V", "V", "V", "V", "V", "V", "V", "V", "V", "N", "N", "N", "N", "N", "N", "N", "N", "N", "N", "N", "N", "N", "N", "N", "V", "V", "V", "V", "V", "V", "V", "V", "V", "V", "V", "V", "V", "V", "V", "N", "N", "N", "N", "N", "N", "N", "N", "N", "N", "N", "N", "N", "N", "N"], "positions_A": [[-17.533, 0.217, 22.246], [-17.527, 0.225, 19.812], [-17.527, 2.39, 23.392], [-17.536, 2.404, 18.668], [-19.419, 3.478, 22.265], [-19.412, 3.486, 19.834], [-19.404, 5.641, 23.427], [-19.413, 5.652, 18.658], [-13.797, 0.231, 22.224], [-13.795, 0.233, 19.791], [-13.787, 2.386, 23.397], [-13.792, 2.391, 18.597], [-15.651, 3.474, 22.231], [-15.646, 3.481, 19.798], [-15.656, 5.634, 23.4], [-15.654, 5.637, 18.62], [-10.043, 0.216, 22.238], [-10.044, 0.214, 19.809], [-10.055, 2.382, 23.394], [-10.039, 2.366, 18.628], [-11.921, 3.461, 22.218], [-11.919, 3.456, 19.782], [-11.926, 5.628, 23.376], [-11.923, 5.64, 18.639], [-6.305, 0.217, 22.254], [-6.305, 0.215, 19.822], [-6.306, 2.383, 23.414], [-6.3, 2.386, 18.662], [-8.176, 3.468, 22.246], [-8.178, 3.462, 19.815], [-8.179, 5.629, 23.413], [-8.18, 5.618, 18.638], [-2.533, 0.226, 22.273], [-2.527, 0.233, 19.844], [-2.538, 2.391, 23.434], [-2.535, 2.39, 18.672], [-4.418, 3.46, 22.269], [-4.418, 3.464, 19.84], [-4.422, 5.636, 23.412], [-4.409, 5.633, 18.691], [-2.453, 5.31, 15.218], [-1.31, 2.471, 15.221], [-0.057, 0.019, 15.218], [-5.051, 3.906, 15.208], [-3.695, 1.28, 15.212], [-8.71, 5.192, 15.226], [-7.432, 2.705, 15.225], [-6.273, -0.131, 15.216], [-11.234, 4.035, 15.22], [-10.07, 1.187, 15.227], [-15.052, 5.078, 15.234], [-13.799, 2.613, 15.236], [-12.443, -0.006, 15.215], [-17.459, 3.873, 15.212], [-16.207, 1.422, 15.217], [-18.134, 1.941, 15.436], [-16.893, 5.862, 15.42], [-15.632, 3.246, 15.59], [-1.879, 0.642, 15.6], [-0.622, 4.518, 15.423], [-5.603, 1.922, 15.419], [-4.369, 5.848, 15.434], [-3.134, 3.272, 15.427], [-8.107, 0.684, 15.43], [-6.88, 4.551, 15.573], [-11.882, 1.974, 15.436], [-10.581, 5.832, 15.53], [-9.377, 3.239, 15.408], [-14.374, 0.631, 15.427], [-13.13, 4.551, 15.462], [-1.875, 0.65, 13.299], [-0.625, 4.547, 13.299], [-18.126, 1.949, 13.299], [-4.375, 5.846, 13.299], [-3.125, 3.248, 13.299], [-8.126, 0.65, 13.299], [-6.875, 4.547, 13.299], [-5.625, 1.949, 13.299], [-10.626, 5.846, 13.299], [-9.376, 3.248, 13.299], [-14.376, 0.65, 13.299], [-13.126, 4.547, 13.299], [-11.876, 1.949, 13.299], [-16.876, 5.846, 13.299], [-15.626, 3.248, 13.299], [-17.501, 3.897, 13.329], [-16.251, 1.299, 13.329], [-15.001, 5.196, 13.329], [-1.25, 2.598, 13.329], [-18.751, 0.0, 13.329], [-5.0, 3.897, 13.329], [-3.75, 1.299, 13.329], [-2.5, 5.196, 13.329], [-7.5, 2.598, 13.329], [-6.25, 0.0, 13.329], [-11.251, 3.897, 13.329], [-10.001, 1.299, 13.329], [-8.751, 5.196, 13.329], [-13.751, 2.598, 13.329], [-12.501, 0.0, 13.329], [-1.25, 2.598, 11.317], [-18.751, 0.0, 11.317], [-17.501, 3.897, 11.317], [-3.75, 1.299, 11.317], [-2.5, 5.196, 11.317], [-7.5, 2.598, 11.317], [-6.25, 0.0, 11.317], [-5.0, 3.897, 11.317], [-10.001, 1.299, 11.317], [-8.751, 5.196, 11.317], [-13.751, 2.598, 11.317], [-12.501, 0.0, 11.317], [-11.251, 3.897, 11.317], [-16.251, 1.299, 11.317], [-15.001, 5.196, 11.317], [-16.876, 5.846, 11.221], [-15.626, 3.248, 11.221], [-14.376, 0.65, 11.221], [-0.625, 4.547, 11.221], [-18.126, 1.949, 11.221], [-4.375, 5.846, 11.221], [-3.125, 3.248, 11.221], [-1.875, 0.65, 11.221], [-6.875, 4.547, 11.221], [-5.625, 1.949, 11.221], [-10.626, 5.846, 11.221], [-9.376, 3.248, 11.221], [-8.126, 0.65, 11.221], [-13.126, 4.547, 11.221], [-11.876, 1.949, 11.221], [-0.625, 4.547, 9.092], [-18.126, 1.949, 9.092], [-16.876, 5.846, 9.092], [-3.125, 3.248, 9.092], [-1.875, 0.65, 9.092], [-6.875, 4.547, 9.092], [-5.625, 1.949, 9.092], [-4.375, 5.846, 9.092], [-9.376, 3.248, 9.092], [-8.126, 0.65, 9.092], [-13.126, 4.547, 9.092], [-11.876, 1.949, 9.092], [-10.626, 5.846, 9.092], [-15.626, 3.248, 9.092], [-14.376, 0.65, 9.092], [-16.251, 1.299, 9.212], [-15.001, 5.196, 9.212], [-13.751, 2.598, 9.212], [-18.751, 0.0, 9.212], [-17.501, 3.897, 9.212], [-3.75, 1.299, 9.212], [-2.5, 5.196, 9.212], [-1.25, 2.598, 9.212], [-6.25, 0.0, 9.212], [-5.0, 3.897, 9.212], [-10.001, 1.299, 9.212], [-8.751, 5.196, 9.212], [-7.5, 2.598, 9.212], [-12.501, 0.0, 9.212], [-11.251, 3.897, 9.212], [0.0, 0.0, 7.271], [-17.501, 3.897, 7.271], [-16.251, 1.299, 7.271], [-2.5, 5.196, 7.271], [-1.25, 2.598, 7.271], [-6.25, 0.0, 7.271], [-5.0, 3.897, 7.271], [-3.75, 1.299, 7.271], [-8.751, 5.196, 7.271], [-7.5, 2.598, 7.271], [-12.501, 0.0, 7.271], [-11.251, 3.897, 7.271], [-10.001, 1.299, 7.271], [-15.001, 5.196, 7.271], [-13.751, 2.598, 7.271], [-15.626, 3.248, 6.983], [-14.376, 0.65, 6.983], [-13.126, 4.547, 6.983], [-18.126, 1.949, 6.983], [-16.876, 5.846, 6.983], [-3.125, 3.248, 6.983], [-1.875, 0.65, 6.983], [-0.625, 4.547, 6.983], [-5.625, 1.949, 6.983], [-4.375, 5.846, 6.983], [-9.376, 3.248, 6.983], [-8.126, 0.65, 6.983], [-6.875, 4.547, 6.983], [-11.876, 1.949, 6.983], [-10.626, 5.846, 6.983]]}}, {"contact_thickness": "6 planes", "contact_strains": [0.0039, -0.034], "area_A2": 121.8, "weight": 0.5, "values": {"electron_barrier_eV": 0.558, "hole_barrier_eV": 2.43, "work_function_of_slab_underside_eV": 3.793, "vacuum_level_change_on_adding_sheet_eV": 0.103, "rigid_work_of_separation_J_per_m2": 0.381, "spacing_between_outer_planes_A": 3.247}, "largest_force_eV_per_A": 0.026, "structure_from_learned_potential": {"cell_A": [[-0.0, 6.496, 0.0], [-18.751, 0.0, 0.0], [0.0, 0.0, 32.697]], "symbols": ["Ga", "Ga", "Se", "Se", "Ga", "Ga", "Se", "Se", "Ga", "Ga", "Se", "Se", "Ga", "Ga", "Se", "Se", "Ga", "Ga", "Se", "Se", "Ga", "Ga", "Se", "Se", "Ga", "Ga", "Se", "Se", "Ga", "Ga", "Se", "Se", "Ga", "Ga", "Se", "Se", "Ga", "Ga", "Se", "Se", "V", "V", "V", "V", "V", "V", "V", "V", "V", "V", "V", "V", "V", "V", "V", "N", "N", "N", "N", "N", "N", "N", "N", "N", "N", "N", "N", "N", "N", "N", "V", "V", "V", "V", "V", "V", "V", "V", "V", "V", "V", "V", "V", "V", "V", "N", "N", "N", "N", "N", "N", "N", "N", "N", "N", "N", "N", "N", "N", "N", "V", "V", "V", "V", "V", "V", "V", "V", "V", "V", "V", "V", "V", "V", "V", "N", "N", "N", "N", "N", "N", "N", "N", "N", "N", "N", "N", "N", "N", "N", "V", "V", "V", "V", "V", "V", "V", "V", "V", "V", "V", "V", "V", "V", "V", "N", "N", "N", "N", "N", "N", "N", "N", "N", "N", "N", "N", "N", "N", "N", "V", "V", "V", "V", "V", "V", "V", "V", "V", "V", "V", "V", "V", "V", "V", "N", "N", "N", "N", "N", "N", "N", "N", "N", "N", "N", "N", "N", "N", "N", "V", "V", "V", "V", "V", "V", "V", "V", "V", "V", "V", "V", "V", "V", "V", "N", "N", "N", "N", "N", "N", "N", "N", "N", "N", "N", "N", "N", "N", "N"], "positions_A": [[-17.495, 0.207, 24.485], [-17.488, 0.212, 22.037], [-17.493, 2.376, 25.639], [-17.495, 2.383, 20.863], [-19.381, 3.458, 24.498], [-19.375, 3.462, 22.048], [-19.365, 5.622, 25.662], [-19.379, 5.644, 20.88], [-13.758, 0.218, 24.471], [-13.758, 0.213, 22.022], [-13.756, 2.371, 25.652], [-13.753, 2.376, 20.808], [-15.617, 3.457, 24.472], [-15.616, 3.455, 22.025], [-15.621, 5.62, 25.641], [-15.613, 5.615, 20.836], [-10.004, 0.199, 24.504], [-10.01, 0.192, 22.061], [-10.026, 2.366, 25.667], [-10.005, 2.343, 20.867], [-11.888, 3.446, 24.477], [-11.89, 3.437, 22.025], [-11.893, 5.613, 25.637], [-11.883, 5.62, 20.87], [-6.273, 0.194, 24.524], [-6.276, 0.185, 22.077], [-6.264, 2.366, 25.679], [-6.276, 2.366, 20.926], [-8.146, 3.454, 24.524], [-8.151, 3.442, 22.082], [-8.144, 5.615, 25.697], [-8.149, 5.59, 20.876], [-2.501, 0.211, 24.521], [-2.5, 0.215, 22.081], [-2.493, 2.376, 25.687], [-2.506, 2.365, 20.886], [-4.378, 3.444, 24.526], [-4.38, 3.448, 22.084], [-4.381, 5.619, 25.677], [-4.382, 5.612, 20.921], [-2.477, 5.171, 17.434], [-1.302, 2.594, 17.446], [-0.054, -0.098, 17.452], [-5.036, 3.817, 17.434], [-3.722, 1.383, 17.438], [-8.71, 5.29, 17.458], [-7.463, 2.583, 17.444], [-6.283, 0.025, 17.432], [-11.269, 3.953, 17.431], [-10.033, 1.215, 17.449], [-15.048, 5.1, 17.462], [-13.764, 2.634, 17.471], [-12.482, -0.041, 17.447], [-17.498, 3.917, 17.435], [-16.244, 1.343, 17.433], [-18.154, 1.923, 17.62], [-16.889, 5.859, 17.668], [-15.65, 3.229, 17.734], [-1.889, 0.638, 17.684], [-0.624, 4.5, 17.713], [-5.611, 1.922, 17.714], [-4.381, 5.849, 17.593], [-3.146, 3.279, 17.716], [-8.134, 0.689, 17.724], [-6.872, 4.551, 17.677], [-11.878, 1.95, 17.649], [-10.613, 5.83, 17.726], [-9.373, 3.258, 17.597], [-14.374, 0.632, 17.632], [-13.145, 4.55, 17.71], [-1.875, 0.65, 15.651], [-0.625, 4.547, 15.651], [-18.126, 1.949, 15.651], [-4.375, 5.846, 15.651], [-3.125, 3.248, 15.651], [-8.126, 0.65, 15.651], [-6.875, 4.547, 15.651], [-5.625, 1.949, 15.651], [-10.626, 5.846, 15.651], [-9.376, 3.248, 15.651], [-14.376, 0.65, 15.651], [-13.126, 4.547, 15.651], [-11.876, 1.949, 15.651], [-16.876, 5.846, 15.651], [-15.626, 3.248, 15.651], [-17.501, 3.897, 15.461], [-16.251, 1.299, 15.461], [-15.001, 5.196, 15.461], [-1.25, 2.598, 15.461], [-18.751, 0.0, 15.461], [-5.0, 3.897, 15.461], [-3.75, 1.299, 15.461], [-2.5, 5.196, 15.461], [-7.5, 2.598, 15.461], [-6.25, 0.0, 15.461], [-11.251, 3.897, 15.461], [-10.001, 1.299, 15.461], [-8.751, 5.196, 15.461], [-13.751, 2.598, 15.461], [-12.501, 0.0, 15.461], [-1.25, 2.598, 13.258], [-18.751, 0.0, 13.258], [-17.501, 3.897, 13.258], [-3.75, 1.299, 13.258], [-2.5, 5.196, 13.258], [-7.5, 2.598, 13.258], [-6.25, 0.0, 13.258], [-5.0, 3.897, 13.258], [-10.001, 1.299, 13.258], [-8.751, 5.196, 13.258], [-13.751, 2.598, 13.258], [-12.501, 0.0, 13.258], [-11.251, 3.897, 13.258], [-16.251, 1.299, 13.258], [-15.001, 5.196, 13.258], [-16.876, 5.846, 13.463], [-15.626, 3.248, 13.463], [-14.376, 0.65, 13.463], [-0.625, 4.547, 13.463], [-18.126, 1.949, 13.463], [-4.375, 5.846, 13.463], [-3.125, 3.248, 13.463], [-1.875, 0.65, 13.463], [-6.875, 4.547, 13.463], [-5.625, 1.949, 13.463], [-10.626, 5.846, 13.463], [-9.376, 3.248, 13.463], [-8.126, 0.65, 13.463], [-13.126, 4.547, 13.463], [-11.876, 1.949, 13.463], [-0.625, 4.547, 11.444], [-18.126, 1.949, 11.444], [-16.876, 5.846, 11.444], [-3.125, 3.248, 11.444], [-1.875, 0.65, 11.444], [-6.875, 4.547, 11.444], [-5.625, 1.949, 11.444], [-4.375, 5.846, 11.444], [-9.376, 3.248, 11.444], [-8.126, 0.65, 11.444], [-13.126, 4.547, 11.444], [-11.876, 1.949, 11.444], [-10.626, 5.846, 11.444], [-15.626, 3.248, 11.444], [-14.376, 0.65, 11.444], [-16.251, 1.299, 11.225], [-15.001, 5.196, 11.225], [-13.751, 2.598, 11.225], [-18.751, 0.0, 11.225], [-17.501, 3.897, 11.225], [-3.75, 1.299, 11.225], [-2.5, 5.196, 11.225], [-1.25, 2.598, 11.225], [-6.25, 0.0, 11.225], [-5.0, 3.897, 11.225], [-10.001, 1.299, 11.225], [-8.751, 5.196, 11.225], [-7.5, 2.598, 11.225], [-12.501, 0.0, 11.225], [-11.251, 3.897, 11.225], [0.0, 0.0, 9.062], [-17.501, 3.897, 9.062], [-16.251, 1.299, 9.062], [-2.5, 5.196, 9.062], [-1.25, 2.598, 9.062], [-6.25, 0.0, 9.062], [-5.0, 3.897, 9.062], [-3.75, 1.299, 9.062], [-8.751, 5.196, 9.062], [-7.5, 2.598, 9.062], [-12.501, 0.0, 9.062], [-11.251, 3.897, 9.062], [-10.001, 1.299, 9.062], [-15.001, 5.196, 9.062], [-13.751, 2.598, 9.062], [-15.626, 3.248, 9.225], [-14.376, 0.65, 9.225], [-13.126, 4.547, 9.225], [-18.126, 1.949, 9.225], [-16.876, 5.846, 9.225], [-3.125, 3.248, 9.225], [-1.875, 0.65, 9.225], [-0.625, 4.547, 9.225], [-5.625, 1.949, 9.225], [-4.375, 5.846, 9.225], [-9.376, 3.248, 9.225], [-8.126, 0.65, 9.225], [-6.875, 4.547, 9.225], [-11.876, 1.949, 9.225], [-10.626, 5.846, 9.225], [-18.126, 1.949, 7.267], [-16.876, 5.846, 7.267], [-15.626, 3.248, 7.267], [-1.875, 0.65, 7.267], [-0.625, 4.547, 7.267], [-5.625, 1.949, 7.267], [-4.375, 5.846, 7.267], [-3.125, 3.248, 7.267], [-8.126, 0.65, 7.267], [-6.875, 4.547, 7.267], [-11.876, 1.949, 7.267], [-10.626, 5.846, 7.267], [-9.376, 3.248, 7.267], [-14.376, 0.65, 7.267], [-13.126, 4.547, 7.267], [-15.001, 5.196, 7.0], [-13.751, 2.598, 7.0], [-12.501, 0.0, 7.0], [-17.501, 3.897, 7.0], [-16.251, 1.299, 7.0], [-2.5, 5.196, 7.0], [-1.25, 2.598, 7.0], [-18.751, 0.0, 7.0], [-5.0, 3.897, 7.0], [-3.75, 1.299, 7.0], [-8.751, 5.196, 7.0], [-7.5, 2.598, 7.0], [-6.25, 0.0, 7.0], [-11.251, 3.897, 7.0], [-10.001, 1.299, 7.0]]}, "structure_after_dft": {"cell_A": [[-0.0, 6.496, 0.0], [-18.751, 0.0, 0.0], [0.0, 0.0, 32.697]], "symbols": ["Ga", "Ga", "Se", "Se", "Ga", "Ga", "Se", "Se", "Ga", "Ga", "Se", "Se", "Ga", "Ga", "Se", "Se", "Ga", "Ga", "Se", "Se", "Ga", "Ga", "Se", "Se", "Ga", "Ga", "Se", "Se", "Ga", "Ga", "Se", "Se", "Ga", "Ga", "Se", "Se", "Ga", "Ga", "Se", "Se", "V", "V", "V", "V", "V", "V", "V", "V", "V", "V", "V", "V", "V", "V", "V", "N", "N", "N", "N", "N", "N", "N", "N", "N", "N", "N", "N", "N", "N", "N", "V", "V", "V", "V", "V", "V", "V", "V", "V", "V", "V", "V", "V", "V", "V", "N", "N", "N", "N", "N", "N", "N", "N", "N", "N", "N", "N", "N", "N", "N", "V", "V", "V", "V", "V", "V", "V", "V", "V", "V", "V", "V", "V", "V", "V", "N", "N", "N", "N", "N", "N", "N", "N", "N", "N", "N", "N", "N", "N", "N", "V", "V", "V", "V", "V", "V", "V", "V", "V", "V", "V", "V", "V", "V", "V", "N", "N", "N", "N", "N", "N", "N", "N", "N", "N", "N", "N", "N", "N", "N", "V", "V", "V", "V", "V", "V", "V", "V", "V", "V", "V", "V", "V", "V", "V", "N", "N", "N", "N", "N", "N", "N", "N", "N", "N", "N", "N", "N", "N", "N", "V", "V", "V", "V", "V", "V", "V", "V", "V", "V", "V", "V", "V", "V", "V", "N", "N", "N", "N", "N", "N", "N", "N", "N", "N", "N", "N", "N", "N", "N"], "positions_A": [[-17.507, 0.212, 24.423], [-17.498, 0.222, 21.989], [-17.503, 2.383, 25.574], [-17.504, 2.398, 20.84], [-19.39, 3.471, 24.439], [-19.381, 3.479, 22.006], [-19.378, 5.633, 25.602], [-19.388, 5.651, 20.84], [-13.77, 0.228, 24.405], [-13.766, 0.228, 21.97], [-13.763, 2.378, 25.586], [-13.769, 2.386, 20.772], [-15.625, 3.463, 24.415], [-15.62, 3.468, 21.983], [-15.63, 5.627, 25.576], [-15.624, 5.624, 20.808], [-10.016, 0.207, 24.425], [-10.02, 0.204, 21.995], [-10.035, 2.375, 25.58], [-10.014, 2.358, 20.822], [-11.901, 3.453, 24.401], [-11.899, 3.45, 21.963], [-11.903, 5.62, 25.559], [-11.896, 5.634, 20.822], [-6.283, 0.206, 24.438], [-6.283, 0.203, 22.003], [-6.279, 2.375, 25.594], [-6.281, 2.384, 20.864], [-8.156, 3.465, 24.439], [-8.159, 3.46, 22.01], [-8.155, 5.624, 25.608], [-8.161, 5.608, 20.817], [-2.511, 0.217, 24.456], [-2.507, 0.224, 22.028], [-2.509, 2.385, 25.611], [-2.509, 2.379, 20.856], [-4.391, 3.456, 24.452], [-4.39, 3.463, 22.024], [-4.399, 5.63, 25.599], [-4.386, 5.627, 20.866], [-2.443, 5.242, 17.446], [-1.32, 2.538, 17.452], [-0.036, -0.066, 17.448], [-5.03, 3.816, 17.44], [-3.719, 1.368, 17.441], [-8.719, 5.249, 17.456], [-7.427, 2.658, 17.452], [-6.294, -0.036, 17.445], [-11.262, 3.895, 17.449], [-10.037, 1.213, 17.453], [-15.068, 5.114, 17.463], [-13.753, 2.592, 17.465], [-12.445, 0.075, 17.455], [-17.475, 3.97, 17.444], [-16.223, 1.344, 17.449], [-18.144, 1.946, 17.634], [-16.889, 5.899, 17.736], [-15.638, 3.225, 17.769], [-1.884, 0.642, 17.77], [-0.618, 4.482, 17.731], [-5.608, 1.888, 17.736], [-4.372, 5.845, 17.617], [-3.139, 3.307, 17.739], [-8.13, 0.706, 17.733], [-6.861, 4.56, 17.765], [-11.864, 1.986, 17.754], [-10.616, 5.8, 17.748], [-9.357, 3.244, 17.645], [-14.366, 0.616, 17.698], [-13.14, 4.575, 17.691], [-1.875, 0.65, 15.646], [-0.625, 4.547, 15.646], [-18.126, 1.949, 15.646], [-4.375, 5.846, 15.646], [-3.125, 3.248, 15.646], [-8.126, 0.65, 15.646], [-6.875, 4.547, 15.646], [-5.625, 1.949, 15.646], [-10.626, 5.846, 15.646], [-9.376, 3.248, 15.646], [-14.376, 0.65, 15.646], [-13.126, 4.547, 15.646], [-11.876, 1.949, 15.646], [-16.876, 5.846, 15.646], [-15.626, 3.248, 15.646], [-17.501, 3.897, 15.489], [-16.251, 1.299, 15.489], [-15.001, 5.196, 15.489], [-1.25, 2.598, 15.489], [-18.751, 0.0, 15.489], [-5.0, 3.897, 15.489], [-3.75, 1.299, 15.489], [-2.5, 5.196, 15.489], [-7.5, 2.598, 15.489], [-6.25, 0.0, 15.489], [-11.251, 3.897, 15.489], [-10.001, 1.299, 15.489], [-8.751, 5.196, 15.489], [-13.751, 2.598, 15.489], [-12.501, 0.0, 15.489], [-1.25, 2.598, 13.27], [-18.751, 0.0, 13.27], [-17.501, 3.897, 13.27], [-3.75, 1.299, 13.27], [-2.5, 5.196, 13.27], [-7.5, 2.598, 13.27], [-6.25, 0.0, 13.27], [-5.0, 3.897, 13.27], [-10.001, 1.299, 13.27], [-8.751, 5.196, 13.27], [-13.751, 2.598, 13.27], [-12.501, 0.0, 13.27], [-11.251, 3.897, 13.27], [-16.251, 1.299, 13.27], [-15.001, 5.196, 13.27], [-16.876, 5.846, 13.489], [-15.626, 3.248, 13.489], [-14.376, 0.65, 13.489], [-0.625, 4.547, 13.489], [-18.126, 1.949, 13.489], [-4.375, 5.846, 13.489], [-3.125, 3.248, 13.489], [-1.875, 0.65, 13.489], [-6.875, 4.547, 13.489], [-5.625, 1.949, 13.489], [-10.626, 5.846, 13.489], [-9.376, 3.248, 13.489], [-8.126, 0.65, 13.489], [-13.126, 4.547, 13.489], [-11.876, 1.949, 13.489], [-0.625, 4.547, 11.463], [-18.126, 1.949, 11.463], [-16.876, 5.846, 11.463], [-3.125, 3.248, 11.463], [-1.875, 0.65, 11.463], [-6.875, 4.547, 11.463], [-5.625, 1.949, 11.463], [-4.375, 5.846, 11.463], [-9.376, 3.248, 11.463], [-8.126, 0.65, 11.463], [-13.126, 4.547, 11.463], [-11.876, 1.949, 11.463], [-10.626, 5.846, 11.463], [-15.626, 3.248, 11.463], [-14.376, 0.65, 11.463], [-16.251, 1.299, 11.239], [-15.001, 5.196, 11.239], [-13.751, 2.598, 11.239], [-18.751, 0.0, 11.239], [-17.501, 3.897, 11.239], [-3.75, 1.299, 11.239], [-2.5, 5.196, 11.239], [-1.25, 2.598, 11.239], [-6.25, 0.0, 11.239], [-5.0, 3.897, 11.239], [-10.001, 1.299, 11.239], [-8.751, 5.196, 11.239], [-7.5, 2.598, 11.239], [-12.501, 0.0, 11.239], [-11.251, 3.897, 11.239], [0.0, 0.0, 9.089], [-17.501, 3.897, 9.089], [-16.251, 1.299, 9.089], [-2.5, 5.196, 9.089], [-1.25, 2.598, 9.089], [-6.25, 0.0, 9.089], [-5.0, 3.897, 9.089], [-3.75, 1.299, 9.089], [-8.751, 5.196, 9.089], [-7.5, 2.598, 9.089], [-12.501, 0.0, 9.089], [-11.251, 3.897, 9.089], [-10.001, 1.299, 9.089], [-15.001, 5.196, 9.089], [-13.751, 2.598, 9.089], [-15.626, 3.248, 9.242], [-14.376, 0.65, 9.242], [-13.126, 4.547, 9.242], [-18.126, 1.949, 9.242], [-16.876, 5.846, 9.242], [-3.125, 3.248, 9.242], [-1.875, 0.65, 9.242], [-0.625, 4.547, 9.242], [-5.625, 1.949, 9.242], [-4.375, 5.846, 9.242], [-9.376, 3.248, 9.242], [-8.126, 0.65, 9.242], [-6.875, 4.547, 9.242], [-11.876, 1.949, 9.242], [-10.626, 5.846, 9.242], [-18.126, 1.949, 7.285], [-16.876, 5.846, 7.285], [-15.626, 3.248, 7.285], [-1.875, 0.65, 7.285], [-0.625, 4.547, 7.285], [-5.625, 1.949, 7.285], [-4.375, 5.846, 7.285], [-3.125, 3.248, 7.285], [-8.126, 0.65, 7.285], [-6.875, 4.547, 7.285], [-11.876, 1.949, 7.285], [-10.626, 5.846, 7.285], [-9.376, 3.248, 7.285], [-14.376, 0.65, 7.285], [-13.126, 4.547, 7.285], [-15.001, 5.196, 6.992], [-13.751, 2.598, 6.992], [-12.501, 0.0, 6.992], [-17.501, 3.897, 6.992], [-16.251, 1.299, 6.992], [-2.5, 5.196, 6.992], [-1.25, 2.598, 6.992], [-18.751, 0.0, 6.992], [-5.0, 3.897, 6.992], [-3.75, 1.299, 6.992], [-8.751, 5.196, 6.992], [-7.5, 2.598, 6.992], [-6.25, 0.0, 6.992], [-11.251, 3.897, 6.992], [-10.001, 1.299, 6.992]]}}], "run_times": ["starting structure from the learned potential PET-MAD, 2 runs (190 to 220 atoms): 149 to 202 s each on 16 vCPUs (AMD EPYC).", "r²SCAN+rVV10 relaxation in our DFT code, 3 runs (190 to 220 atoms): 3,021 to 5,442 s each on 60 vCPUs (Intel Xeon).", "r²SCAN+rVV10 single point in our DFT code, 2 runs (190 to 220 atoms): 288 to 478 s each on 60 vCPUs (AMD EPYC).", "r²SCAN+rVV10 single points on the whole and its two parts in our DFT code, 2 runs (190 to 220 atoms): 473 to 1,388 s each on 60 vCPUs (Intel Xeon)."]}